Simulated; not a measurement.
{"formula": "AlGeTe", "space_group": "R-3m", "property": "band gap under pressure", "method": {"name": "r²SCAN+rVV10, from cells of slightly less and more volume with the shape and atoms relaxed, at 0 K", "program": "dft", "known_error": "In our tests of r²SCAN on nine mostly stiff crystals without moments, the gap's dE/d ln V was on average 1.0 eV from the measured one and its dE/dP 7 meV per GPa, though a soft crystal's error per GPa can be many times that."}, "notes": ["Its molecules, chains or layers are only weakly bound to one another, so the modulus, and any slope per GPa, is rough.", "The slopes leave out spin–orbit coupling, which can change them.", "The remaining notes are on the crystal's structure and ground state.", "Without spin–orbit coupling, a narrow gap in r²SCAN+rVV10 of a compound of Sb, Te, Hg or Tl can be too wide as well as too narrow."], "caution": "Some of these results are doubtful; see the notes after them.", "values": {"gap_slope_with_pressure_meV_per_GPa": null, "gap_slope_with_log_volume_eV": null, "least_direct_gap_slope_with_log_volume_eV": null, "hydrostatic_bulk_modulus_GPa": 28.7}, "structure": {"cell": {"a": 4.055, "c": 35.526}, "sites": [["Al", "6c", 0, 0, 0.2472], ["Ge", "6c", 0, 0, 0.1782], ["Te", "6c", 0, 0, 0.3839]], "relaxed_in": "r²SCAN+rVV10", "starting_structure": "a calculated one, made by putting other elements into a structure from the Materials Project or the Crystallography Open Database and relaxing it with the learned potential PET-OMat"}, "ground_state": {"method": "r²SCAN+rVV10", "program": "dft", "energy_above_hull_meV_per_atom": 0, "band_gap_eV": 0.88, "band_gap_with_spin_orbit_eV": 0.83, "magnetic_order": "none"}, "notes_on_the_results": {"notes": ["With 2% less and more volume (steps of 0.02 in ln V), and the shape and atoms relaxed, the pressure changes by +0.64 and −0.50 GPa, which is a bulk modulus of 28.7 GPa. Each 1% of volume changes a by 0.19% and c by 0.63%.", "The r²SCAN+rVV10 gap changes by +5 meV when squeezed and by −13 meV when stretched. Those make no single slope. The squeezed side alone gives a dE/d ln V of −0.23 eV and the stretched side −0.65, and neither counts as a result.", "The least direct gap changes by +5 meV when squeezed and by −13 meV when stretched. Those make no single slope. The squeezed side alone gives a dE/d ln V of −0.23 eV and the stretched side −0.65, and neither counts as a result."]}, "run_times": {"this_property": ["r²SCAN+rVV10 relaxation in a fixed cell, 7 runs (6 atoms, 338 k-points): from 5 s (1 step) to 13 s (4 steps) on 16 vCPUs (AMD EPYC), summing to 65 s.", "r²SCAN+rVV10 single point with band energies, 3 runs (6 atoms, bands at 22 k-points): from 10 s (169 k-points) to 10 s (128 k-points) on 4 vCPUs (AMD EPYC), summing to 30 s.", "Together these used 19 vCPU-minutes."]}}